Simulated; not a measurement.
{"formula": "Ag3Pd3Te8", "space_group": "R-3m", "property": "relaxed structure and formation energy", "method": {"name": "r²SCAN+rVV10", "program": "dft"}, "notes": ["A learned potential took the relaxation's first steps, and DFT finished it. No distortion of lower symmetry was looked for, except any that an order of spins or orbitals brings, so the crystal may be unstable against one.", "The values with spin–orbit coupling rest on a further run, with no atom moved. All the others leave it out.", "The hull is built from a list of measured and predicted phases of these elements, in the same method. Most of those were relaxed by a learned potential and then loosely by DFT, which in a few left the potential's cell as it was.", "In our tests the cohesive energies of 22 transition metals missed by 0.4 eV per atom on average, and a compound carries its elements' errors in proportion.", "The states at the Fermi level are averaged over about 0.1 eV.", "A label such as Ag1 counts that element's sites, in the structure's order.", "The formation energy is relative to fcc Ag, fcc Pd (ferromagnetic in r²SCAN+rVV10, unlike the real metal; the moments lower that metal by about 10 meV per Pd atom) and trigonal Te.", "Our list of phases has no other structure of this formula, so none was compared."], "values": {"formation_energy_eV_per_atom": -0.139, "energy_above_hull_meV_per_atom": 111, "cohesive_energy_eV_per_atom": 3.2, "band_gap_eV": 0.0, "states_at_fermi_level_per_eV_per_atom": 0.69, "unenhanced_sommerfeld_coefficient_mJ_per_K2_per_mol_of_atoms": 1.64, "density_g_per_cm3": 7.31, "volume_Å3_per_atom": 26.99, "magnetic_order": "none", "formation_energy_with_spin_orbit_eV_per_atom": -0.139, "band_gap_with_spin_orbit_eV": 0.0, "states_at_fermi_level_with_spin_orbit_per_eV_per_atom": 0.67, "dimensions_of_bonding": 3, "is_polar": false, "nearest_neighbours_Å": {"Pd–Te": 2.7, "Ag–Te": 2.72}, "neighbours": {"Ag1": "6 Te at 2.82 Å [AgTe₆ octahedron, angles 83 to 97°]", "Ag2": "4 Te (3 at 2.72 and 1 at 2.75 Å) [AgTe₄ tetrahedron]", "Pd": "6 Te (4 at 2.70 and 2 at 2.72 Å) [PdTe₆ octahedron, angles 83 to 97°]", "Te1": "3 Pd at 2.72 Å and 1 Ag at 2.75 Å", "Te2": "2 Pd at 2.70 Å and 2 Ag at 2.72 and 2.82 Å"}, "lowest_mixture_of_other_formulas": [{"formula": "PdTe2", "space_group": "P-3m1", "share_of_atoms": 0.643, "formation_energy_eV_per_atom": -0.349, "structure_is_from": "the Materials Project"}, {"formula": "Ag2Te", "space_group": "P2_1/c", "share_of_atoms": 0.321, "formation_energy_eV_per_atom": -0.081, "structure_is_from": "the Materials Project"}, {"formula": "Te", "share_of_atoms": 0.036}], "energy_above_that_mixture_meV_per_atom": 111}, "structure": {"cell": {"a": 8.105, "c": 19.92}, "sites": [["Ag", "3a", 0, 0, 0], ["Ag", "6c", 0, 0, 0.3747], ["Pd", "9d", 0.5, 0, 0.5], ["Te", "6c", 0, 0, 0.2365], ["Te", "18h", 0.1529, 0.8471, 0.0917]], "relaxed_in": "r²SCAN+rVV10", "before_relaxation": {"source": "a calculated one from the Alexandria database", "space_group": "R-3m", "cell": {"a": 8.231, "c": 20.096}, "sites": [["Ag", "3a", 0, 0, 0], ["Ag", "6c", 0, 0, 0.3762], ["Pd", "9d", 0.5, 0, 0.5], ["Te", "6c", 0, 0, 0.2361], ["Te", "18h", 0.1517, 0.8483, 0.0926]]}}, "notes_on_the_results": {"notes": ["Through its 6 Te, Ag1 shares edges with 6 Pd, and corners with 6 Ag (Ag–Te–Ag 118°). Through its 4 Te, Ag2 shares corners with 3 Ag (Ag–Te–Ag 118°) and 9 Pd. Through its 6 Te, Pd shares edges with 2 Ag and 4 Pd, and corners with 6 Ag.", "No lower state came from starting with parallel or opposed spins."], "on_the_method": {"known_error": "On compounds with a large volume per atom in our tests, it missed measured formation enthalpies by 0.06 eV per atom and volumes by 1.7% on average. Its competing phases and elements may have used any of our builds. Put on one zero, their energies agreed within 0.13 meV per atom in nine of ten, but about one magnetic run in fifty ended in another state."}}, "run_times": {"relaxation_and_ground_state": ["The learned potential PET-MAD, first guess at the structure, which DFT may not use (14 atoms): 13 s on 4 vCPUs (AMD EPYC).", "r²SCAN+rVV10 single point, 4 runs (14 atoms): from 19 s (98 k-points, light settings) to 38 s (128 k-points, light settings) on 4 vCPUs (Intel Xeon), summing to 2.0 min.", "r²SCAN+rVV10 single point, 9 runs: from 10 s (14 atoms, 108 k-points, spin-polarised, light settings) to 1.9 min (28 atoms, 64 k-points, spin-polarised, light settings) on 16 vCPUs (Intel Xeon), summing to 5.5 min.", "r²SCAN+rVV10 relaxation (14 atoms, 5×5×5 k-mesh, 5 steps): 15 s on 16 vCPUs (Intel Xeon).", "r²SCAN+rVV10 single point with band energies (14 atoms, 5×5×5 k-mesh, bands at 65 k-points): 23 s on 16 vCPUs (Intel Xeon).", "r²SCAN+rVV10 single point with density of states (14 atoms, 4×4×4 k-mesh, 8×8×8 k-mesh for the density of states): 16 s on 16 vCPUs (Intel Xeon).", "r²SCAN+rVV10+SOC single point with density of states (14 atoms, 4×4×4 k-mesh, 8×8×8 k-mesh for the density of states): 46 s on 16 vCPUs (AMD EPYC).", "Together these used 2.1 vCPU-hours."]}}